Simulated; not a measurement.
{"material": "amorphous Al₄₇B₃₄Si₁₉ oxynitride with 5% N", "nominal_atomic_percent": {"Al": 18.39, "B": 13.3, "N": 3.04, "O": 57.83, "Si": 7.43}, "how_its_cells_were_made": "The learned potential PET-MAD-S 1.6 cooled 6 melts of about 98 atoms (starting temperature 3200 to 4300 K) at 89 to 120 K/ps, with its pressure corrected to DFT's, to 45% of their starting temperature, and then to 300 K in a few ps. VASP, in r²SCAN+rVV10 without spin, then relaxed each glass's atoms and volume at 0 K. Springs kept the hot anions from pairing. So fast a quench leaves more disorder than a real glass has, and the composition may really crystallise or unmix.", "cell": "Number 1 of 6. One cell's values scatter about the glass's.", "atoms_in_the_cell": {"Al": 18, "B": 13, "N": 3, "O": 56, "Si": 7}, "structure": {"method": "A learned potential's quench, last relaxed in r²SCAN+rVV10 by our DFT code.", "cubic_cell_side_angstrom": 10.307, "positions_angstrom": {"Al": [[8.46, 7.91, 9.75], [3.61, 2.78, 10.13], [7.57, 1.98, 2.74], [8.19, 5.3, 1.69], [4.57, 8.15, 2.44], [9.27, 5.72, 4.7], [6.46, 4.8, 9.41], [4.12, 3.67, 4.56], [7.26, 4.08, 6.43], [2.64, 2.68, 6.99], [9.89, 0.1, 1.48], [2.11, 6.91, 2.23], [7.34, 9.36, 3.16], [10.31, 2.87, 1.22], [5.55, 3.95, 1.93], [5.12, 0.63, 1.49], [3.71, 5.69, 0.42], [6.39, 1.33, 5.3]], "B": [[8.12, 1.74, 7.38], [4.07, 0.98, 5.52], [5.45, 8.54, 10.15], [2.48, 10.03, 2.32], [0.9, 7.3, 0.19], [7.44, 10.03, 0.28], [6.92, 4.21, 4.13], [1.3, 1.49, 9.94], [6.19, 1.81, 9.76], [4.51, 8.88, 5.75], [9.34, 7.42, 2.2], [1.72, 4.28, 3.19], [2.39, 8.71, 4.29]], "N": [[2.79, 8.63, 2.89], [8.51, 3.12, 7.3], [9.11, 8.76, 3.03]], "O": [[9.15, 1.67, 2.09], [4.71, 5.23, 9.34], [7.28, 0.68, 3.96], [3.69, 4.02, 6.24], [3.02, 8.81, 8.01], [0.97, 2.65, 7.06], [7.16, 0.88, 9.82], [10.11, 6.82, 9.68], [3.34, 8.42, 5.24], [4.93, 10.18, 5.44], [0.69, 3.75, 2.49], [3.52, 3.34, 8.43], [8.81, 9.57, 0.32], [6.77, 8.79, 9.98], [0.43, 7.44, 1.63], [9.08, 9.65, 5.67], [4.06, 6.58, 1.87], [0.1, 4.7, 8.29], [3.99, 3.99, 1.06], [4.71, 1.98, 4.83], [9.02, 0.8, 7.79], [6.86, 1.34, 6.95], [9.15, 6.12, 2.97], [1.24, 0.09, 2.0], [1.84, 5.65, 3.36], [7.51, 5.23, 5.0], [0.58, 9.37, 7.55], [3.56, 6.21, 7.47], [3.56, 0.56, 2.28], [7.94, 5.76, 9.07], [2.05, 6.35, 0.39], [5.16, 8.19, 6.72], [3.06, 1.12, 6.34], [5.91, 2.21, 2.08], [4.84, 1.44, 10.17], [5.94, 4.66, 7.42], [6.89, 3.05, 5.0], [1.32, 8.58, 10.02], [1.14, 9.07, 4.63], [2.02, 0.62, 9.17], [1.9, 2.62, 0.13], [6.57, 5.02, 0.95], [6.89, 10.26, 1.63], [8.35, 7.1, 1.14], [4.77, 9.11, 0.89], [6.4, 3.07, 9.46], [9.35, 4.37, 0.49], [2.68, 3.46, 3.71], [7.69, 3.88, 2.92], [4.84, 7.65, 9.33], [5.48, 4.46, 3.68], [0.02, 1.4, 0.07], [8.53, 8.44, 8.08], [10.07, 4.5, 5.61], [5.93, 8.42, 3.43], [9.77, 7.23, 5.29]], "Si": [[1.69, 9.39, 8.68], [10.08, 3.7, 7.0], [4.12, 7.67, 7.86], [4.29, 4.74, 7.71], [9.3, 9.59, 7.3], [9.86, 8.67, 4.63], [9.48, 5.31, 9.42]]}}, "density": {"method": "The volume that VASP's r²SCAN+rVV10 gave after the learned potential's quench.", "known_error": "It was 4% from the measured density (root mean square) in 45 oxide glasses and dense films.", "g_per_cm3": 2.67}, "thermal_conductivity": {"method": "Calculated by the harmonic theory of Allen and Feldman, in r²SCAN+rVV10 without spin, by our plane-wave PAW DFT code. That relaxed the cell's atoms again at its volume, to 0.003 eV/Å, and found its force constants by perturbation theory, at 500 eV and Γ. They were interpolated to 4×4×4 wavevectors, with the long-ranged forces of the Born charges. A mode's diffusivity sums its couplings to the others by the heat flux, and we gave that sum's delta function a Gaussian's standard deviation of 1.8 meV, which is four spacings of the lower half of the modes. The modes have Bose–Einstein statistics, and the structure is frozen at every temperature. Anharmonicity, the long free paths of sound waves, any electrons' heat and a film's interfaces are left out.", "known_error": "It usually reads low, and it failed its check on films. For about 55 bulk oxide glasses at room temperature, it gave a median 0.8 of the measured value, and 0.65 to 1.1 for eight in ten. About a quarter of those were measured as diffusivities, which we multiplied by our own heat capacities. For 19 oxide and nitride films the median was 0.8 too, but that range was 0.5 to 1.6, and it predicted the changes between one laboratory's films no better than assuming none. In–Zn and In–Ga–Zn oxides read 0.45 to 0.75, and no oxide of Hf or Zr could be checked. Other temperatures are nearly unchecked, and the cold values can be much lower still, as Si₃N₄'s was at 100 K.", "at_300_k_w_per_m_k": 0.987, "along_x_y_and_z_at_300_k_w_per_m_k": [1.03, 0.987, 0.943], "by_temperature_w_per_m_k": {"100 K": 0.43, "150 K": 0.633, "200 K": 0.786, "250 K": 0.9, "300 K": 0.987, "400 K": 1.1, "500 K": 1.18, "600 K": 1.22}}, "dielectric_response": {"method": "Perturbation theory in r²SCAN+rVV10 by our DFT code, on a shifted 2×2×2 mesh, with the ions' part from the harmonic modes at Γ. One soft mode can dominate that part in a cell.", "known_error": "These weren't themselves checked against measurements. In 356 oxide cells both constants were a median 2% above those of a method in VASP, whose static constant erred by about 25% against measured oxides. That one was 1.6 to 1.8 times too high for five of nine films with much La or Zr, and only 0.4 to 0.6 of the four highest measured constants, those of Nb₂O₅, SrTa₂O₆, LaLuO₃ and a bismuth borate.", "electronic_dielectric_constant": 2.59, "static_dielectric_constant": 6.73, "mean_born_charges_e": {"Al": 2.76, "B": 2.24, "N": -1.97, "O": -1.71, "Si": 3.3}}, "run_times": ["r²SCAN+rVV10 relaxation, perturbation theory with a field and Allen–Feldman sums in our DFT code (97 atoms): 309 s on 16 vCPUs (AMD EPYC)."]}